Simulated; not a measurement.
{"material": "amorphous Ga₂₃Sb₇Te₇₀", "nominal_atomic_percent": {"Ga": 23.0, "Sb": 7.0, "Te": 70.0}, "how_its_cells_were_made": "A learned potential (a NEP) cooled 6 melts of about 100 atoms (starting temperature 1200 K) at 0.7 K/ps, under 0.3 GPa, and another, PET-MAD, annealed them. VASP, in r²SCAN+rVV10 without spin, then relaxed each glass's atoms and volume at 0 K. The melts were cooled under a load, which was chosen to bring six trial glasses near their measured densities. So fast a quench leaves more disorder than a real glass has, and the composition may really crystallise or unmix.", "cells": 6, "density": {"method": "The volume that VASP's r²SCAN+rVV10 gave after the learned potential's quench.", "known_error": "It was about 4% under the measured density in 32 chalcogenide glasses and films.", "g_per_cm3": 5.53}, "thermal_conductivity": {"method": "Calculated by the harmonic theory of Allen and Feldman, in r²SCAN+rVV10 without spin, by our plane-wave PAW DFT code. That relaxed each cell's atoms again at its volume, to 0.003 eV/Å, and found its force constants by perturbation theory, at 420 eV and Γ. They were interpolated to 4×4×4 wavevectors, with the long-ranged forces of the Born charges. Those forces are left out in cells 1, 2, 5 and 6, where the filled and empty levels at that k-point, which may be a defect's, lie within 0.5 eV, and the levels there are smeared by 0.05 eV. A mode's diffusivity sums its couplings to the others by the heat flux, and we gave that sum's delta function a Gaussian's standard deviation of 0.29 to 0.3 meV, which is four spacings of the lower half of the modes. The modes have Bose–Einstein statistics, and the structure is frozen at every temperature. Anharmonicity, the long free paths of sound waves, any electrons' heat and a film's interfaces are left out.", "known_error": "It usually reads low, and it failed its check on changes. For about 35 chalcogenide glasses and films at room temperature, it gave a median of about 0.75 of the measured value, and 0.6 to 1.15 for eight in ten. Most bulk selenides read about 0.7, as did Ge₂Sb₂Te₅, the best-measured film, while one laboratory's films and two Te-rich glasses mostly read high. It followed the changes among bulk Ge–Ga–Se glasses, but among like tellurides it did worse than assuming none. Other temperatures are unchecked, and many such glasses soften or crystallise below 600 K.", "numerical_tests": "In tests on about ten chalcogenide cells, another k-point moved the value at 300 K by up to 4%, and the recommended 500 eV by about 1% at most. Leaving out the Born charges' forces lowered it by 2 to 6%. VASP's force constants, with our own sum, gave 7% more in one cell. Twice the atoms moved GeSe₂'s by −1 ± 3%.", "cautions": ["Some of these results are doubtful; see the notes after them."], "at_300_k_w_per_m_k": 0.134, "its_standard_error_over_the_cells": 0.003, "by_cell_at_300_k_w_per_m_k": {"1": 0.13, "2": 0.14, "3": 0.14, "4": 0.123, "5": 0.134, "6": 0.137}, "thermal_diffusivity_at_300_k_mm2_per_s": 0.114, "by_temperature_w_per_m_k": {"100 K": 0.126, "150 K": 0.131, "200 K": 0.132, "250 K": 0.133, "300 K": 0.134, "400 K": 0.134, "500 K": 0.135, "600 K": 0.135}, "notes_on_the_results": {"cautions": ["In cell 4, some interpolated modes away from Γ are imaginary, and are left out."]}}, "minimum_thermal_conductivity": {"method": "Cahill and Pohl's formula, for comparison, with the speeds of sound from Voigt's averages of VASP's r²SCAN+rVV10 elastic constants. For those a learned potential proposed how the ions follow a strain.", "known_error": "It reads high. For about 35 chalcogenides, the value at 300 K was a median 1.3 times the measured one, and 1.1 to 2.1 for eight in ten. Such cells' Young's moduli average about 14% under the measured ones, so the speeds are probably a little low.", "longitudinal_and_transverse_speeds_km_per_s": [2.4, 1.32], "at_300_k_w_per_m_k": 0.26, "at_high_temperature_w_per_m_k": 0.27}, "thermodynamics": {"method": "Our harmonic sums over the same r²SCAN+rVV10 modes of our DFT code, at constant volume.", "known_error": "They weren't checked against measurements. They leave out anharmonicity, expansion, the glass transition and the configurational entropy.", "heat_capacity_j_per_g_k": {"100 K": 0.175, "150 K": 0.196, "200 K": 0.205, "250 K": 0.21, "300 K": 0.213, "400 K": 0.215, "500 K": 0.217, "600 K": 0.217}, "vibrational_entropy_at_300_k_j_per_k_and_mole_of_atoms": 46.8, "zero_point_energy_mev_per_atom": 20.0}, "vibrations": {"method": "Our sums over the same harmonic r²SCAN+rVV10 modes and Allen–Feldman diffusivities of our DFT code, with the cells pooled. A participation ratio is 1 where all atoms share a mode's energy equally.", "known_error": "They weren't checked against measurements. In four cells of various glasses, VASP's wavenumbers agreed within about 5 cm⁻¹ (root mean square). So small a cell describes the lowest band poorly, and overstates a localised mode's participation ratio.", "columns": ["per cent of the modes", "their mean diffusivity in mm²/s", "per cent of the conductivity at 300 K", "their mean participation ratio at Γ", "per cent of the infrared intensity at Γ, by the Born charges of cells 3 and 4"], "by_wavenumber_per_cm": {"0 to 20": [2.6, 0.517, 12.0, 0.34, 1.0], "20 to 40": [10.6, 0.282, 26.9, 0.46, 3.6], "40 to 60": [15.4, 0.191, 26.5, 0.48, 7.1], "60 to 80": [15.8, 0.133, 18.8, 0.47, 8.5], "80 to 100": [9.4, 0.082, 6.9, 0.34, 8.4], "100 to 120": [5.9, 0.034, 1.8, 0.16, 9.5], "120 to 140": [9.4, 0.039, 3.2, 0.22, 10.7], "140 to 160": [6.3, 0.02, 1.1, 0.12, 7.5], "160 to 180": [7.0, 0.014, 0.9, 0.1, 9.2], "180 to 200": [6.1, 0.016, 0.8, 0.09, 12.2], "200 to 220": [6.7, 0.015, 0.8, 0.09, 13.3], "220 to 240": [4.4, 0.009, 0.3, 0.06, 8.6], "240 to 260": [0.4, 0.002, 0.0, 0.03, 0.5]}}, "run_times": ["r²SCAN+rVV10 relaxation, perturbation theory and Allen–Feldman sums in our DFT code, 4 runs (100 atoms): 3,879 to 5,372 s each on 16 vCPUs (AMD EPYC).", "r²SCAN+rVV10 relaxation, perturbation theory with a field and Allen–Feldman sums in our DFT code, 2 runs (100 atoms): 4,853 to 5,256 s each on 16 vCPUs (AMD EPYC)."]}